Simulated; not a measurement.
{"formula": "Na3Mo(PO4)2", "space_group": "P-3m1", "property": "magnetic ground state among collinear orders", "method": {"name": "r²SCAN+U (U = 2.7 eV on Mo)", "program": "our DFT code", "known_error": "On oxides and halides with a U in our tests, it told rightly whether a magnet has a net moment or is an antiferromagnet in 158 of 184, missed measured ordered moments by 0.3 μB on average, and gave an order to 10 of 11 that really have none. Its competing phases and elements may have used any of our builds. Put on one zero, their energies agreed within 0.13 meV per atom in nine of ten, but about one magnetic run in fifty ended in another state."}, "notes": ["The moments are spins alone, and a site's is that within a sphere whose radius is about 0.4 of its atom's shortest bond. That holds only a third to three quarters of a 4d or 5d ion's spin.", "In r²SCAN+U, our DFT code puts Mo₂O₃, of which our lists have no measured sample, 0.2 eV per Mo below a mixture of Mo and MoO₂, with the metal at its fitted energy. VASP, whose U acts on other orbitals, puts it 0.1 eV above. So the energy of a reaction in which trivalent Mo changes its valence is unsure by a few tenths of an eV per Mo, which can bear on the energy above the hull.", "The gap in r²SCAN+U may be too narrow, but a U on Mo or W can also open a gap in a crystal that is really a metal."], "caution": "Some of these results are doubtful; see the notes after them.", "values": {"magnetic_order": "antiferromagnetic", "kind_of_order_is_decided_in_this_method": true, "net_moment_μB_per_formula_unit": 0.0, "site_moments_μB": {"Mo": [1.74, -1.74]}, "list_of_orders": [{"order": "the ground state's order (spins opposed in 2/3 of the Mo–Mo pairs at 5.36 Å and none at 6.76 Å)", "energy_meV_per_magnetic_atom": -13.5}, {"order": "spins opposed in 2/3 of the Mo–Mo pairs at 5.36 Å and all at 6.76 Å", "energy_meV_per_magnetic_atom": -13.4}, {"order": "spins opposed in none of the Mo–Mo pairs at 5.36 Å and all at 6.76 Å", "energy_meV_per_magnetic_atom": 0.0}, {"order": "parallel spins", "energy_meV_per_magnetic_atom": 0}]}, "structure": {"cell": {"a": 5.357, "c": 6.764}, "sites": [["Na", "1a", 0, 0, 0], ["Na", "2d", "1/3", "2/3", 0.3138], ["Mo", "1b", 0, 0, 0.5], ["P", "2d", "1/3", "2/3", 0.7766], ["O", "2d", "1/3", "2/3", 0.9966], ["O", "6i", 0.1779, 0.8221, 0.6917]], "relaxed_in": "r²SCAN+U (U = 2.7 eV on Mo)", "starting_structure": "a calculated one from the Alexandria database"}, "ground_state": {"method": "r²SCAN+U", "program": "our DFT code", "energy_above_hull_meV_per_atom": 24}, "notes_on_the_results": {"notes": ["By their coarse meshes of k-points, the list's energies can be several meV off.", "Spins are opposed in 2/3 of the Mo–Mo pairs at 5.36 Å and in none at 6.76 Å. The spins form alternating (100) layers, 4.6 Å apart.", "This is the lowest state found from five collinear starts. The list's distances and energies, per Mo, are from rougher runs with fewer k-points, on the structure relaxed from parallel spins. With the full k-points, and relaxed only where that promised a gain, this state lies 13.5 meV per Mo below parallel spins. Relaxing this order promised next to no gain, so its structure is the one to which the parallel start relaxed. The list leaves out the state without moments, which lies at +2650.", "By our own fit to the orders' energies, the Mo–Mo pairs at 5.36 Å favour opposed spins, yet this order has 1/3 of them parallel. So a non-collinear order, which this search leaves out, is likely to be lower."]}}